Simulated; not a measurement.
{"formula": "Sr3Rh4Bi4", "space_group": "I-43m", "property": "Bader charges", "method": {"name": "r²SCAN+rVV10, with Bader's analysis of the density", "program": "our DFT code", "known_error": "In our tests on over 100 crystals, our DFT code's and VASP's mean charges of an element differed by 0.01 e in the median, and by about 0.3 e at most, in perchlorates, where our DFT code's match a calculation with all the electrons."}, "notes": ["A Bader charge is not an oxidation state: in a salt it's usually smaller, and in an alloy it also counts how the atoms share the space.", "Our own script averages the atoms' charges, and gives any maximum of the density on a bond between two like atoms of a non-metal or metalloid to those atoms.", "Electrons between the atoms, as in an electride, count as an atom's unless the density has a maximum there.", "The values leave out spin–orbit coupling.", "The remaining notes are on the crystal's structure and ground state.", "The magnetic orders were compared without spin–orbit coupling, which is strong on Rh, and can change which is lowest.", "r²SCAN+rVV10 can give a metal moments that are too large, or that the real one lacks, and can choose the wrong order."], "structure": {"cell": {"a": 8.274}, "sites": [["Sr", "6b", 0, 0.5, 0.5], ["Rh", "8c", 0.1262, 0.1262, 0.1262], ["Bi", "8c", 0.3089, 0.3089, 0.3089]], "relaxed_in": "r²SCAN+rVV10", "starting_structure": "a calculated one from the Alexandria database"}, "values": {"mean_charges_e": {"Sr": 1.37, "Rh": -0.66, "Bi": -0.36}, "mean_basin_volumes_Å3": {"Sr": 21.1, "Rh": 22.0, "Bi": 33.0}}, "ground_state": {"method": "r²SCAN+rVV10", "program": "our DFT code", "energy_above_hull_meV_per_atom": 99, "magnetic_order": "ferromagnetic"}, "notes_on_the_results": {"notes": ["The remaining notes are on the crystal's structure and ground state.", "Spin–orbit coupling takes the ground state's density of states at the Fermi level from 0.42 to 0.57 per eV per atom."]}, "run_times": {"this_property": ["Our DFT code, r²SCAN+rVV10 single point with Bader charges (11 atoms, 8×8×8 k-mesh, spin-polarised): 74 s on 16 vCPUs (Intel Xeon)."]}}